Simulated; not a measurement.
{"formula": "Fr2LiLuI6", "space_group": "Fm-3m", "property": "refractive index and optical absorption", "method": {"name": "r²SCAN+rVV10 by independent particles, moved to HSE06's gap, without excitons, local fields, phonons or spin–orbit coupling", "program": "dft", "known_error": "In our tests on 54 crystals with direct gaps over 1.2 eV, it missed the refractive index measured below the gap by 3% on average, while Abbe numbers were about a quarter too high, and absorption near the edge was often only half the measured."}, "notes": ["If p, d or f levels of I form a band edge, spin–orbit coupling mixes them, which can brighten a weak or forbidden transition, though not one that parity forbids.", "The onsets rest on HSE06's gap, which is too narrow in such halides, and leave out excitons, which lower a real edge and so take back part of that error. In our tests on five, that gap lay from 1.5 eV under the measured edge of absorption to 0.3 above it.", "The remaining notes are on the crystal's structure and ground state.", "Nearly all the compounds of Fr from which the hull is built are copies of like elements' compounds, so a missing competing phase is likelier than usual.", "The gap of a halide in r²SCAN+rVV10 is typically 25 to 35% too narrow, by our tests.", "With spin–orbit coupling a gap in r²SCAN+rVV10 is usually too narrow, so it needn't be nearer the real one than the gap without."], "caution": "Some of these results are doubtful; see the notes after them.", "structure": {"cell": {"a": 11.821}, "sites": [["Fr", "8c", 0.25, 0.25, 0.25], ["Li", "4a", 0, 0, 0], ["Lu", "4b", 0.5, 0.5, 0.5], ["I", "24e", 0.2502, 0, 0]], "relaxed_in": "r²SCAN+rVV10", "starting_structure": "a guess, made by putting other elements into another crystal's structure, with its cell estimated from like compounds, by learned potentials and a fit to DFT's volumes"}, "values": {"refractive_index_at_long_wavelengths": 1.97, "electronic_permittivity": 3.9, "refractive_index_at_589_nm": 2.04, "abbe_number": 21, "onset_of_direct_absorption_at_1_per_μm_eV": 4.48, "onset_above_band_gap_eV": 0.19, "onset_of_direct_absorption_at_10_per_μm_eV": 4.66, "direct_absorption_at_589_nm_per_μm": 0, "efficiency_of_an_ideal_solar_cell_0.5_μm_thick_by_direct_absorption_percent": 0.0}, "ground_state": {"method": "r²SCAN+rVV10", "program": "dft", "energy_above_hull_meV_per_atom": 0, "magnetic_order": "none"}, "notes_on_the_results": {"notes": ["Every transition is moved up by 0.62 eV, which makes the least direct gap 4.29 eV, as in HSE06. That is also its band gap.", "The transition across r²SCAN+rVV10's least direct gap, at Γ, is forbidden or nearly so: its Kane energy 2|p|²/m is under 0.01 eV. The first transition at that point whose mean Kane energy is 1 eV or more lies 0.25 eV higher.", "Up to 11 eV, the mean ε₂, smoothed by 0.1 eV, has peaks of 4.9 at 4.9 eV and 8.6 at 7.7 eV.", "Spin–orbit coupling, which is left out, narrows the least direct gap by 0.26 eV, and may move the onsets by as much."]}, "run_times": {"this_property": ["HSE06 single point with band energies (10 atoms, 16 k-points, bands at 2 k-points): 13 s on 32 vCPUs (Intel Xeon).", "r²SCAN+rVV10 single point with independent-particle optics, 2 runs (10 atoms, 4×4×4 k-mesh): 57 s (1 k-point for the optics, 37 empty bands) and 6.6 min (74 empty bands, k·p interpolation between the k-points) on 4 vCPUs (Intel Xeon).", "Together these used 37 vCPU-minutes."]}}